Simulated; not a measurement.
{"formula": "Ba2VN3", "space_group": "Cmce", "property": "point defect", "of": {"defect": "Er on Ba's site", "site": ["Ba", "8f", 0, 0.1411, 0.5775]}, "method": {"name": "HSE06 supercell at one k-point, with the atoms held where r²SCAN left them after a search in PBEsol, and corrected for its size, with the 4f electrons of Er held in the core, as many as Er³⁺ has", "program": "VASP 6.6.1, with our DFT code for the band gap and the permittivities, and pydefect 0.10.1 for the correction", "known_error": "This sort of defect wasn't checked systematically, but donors' levels deeper than 0.1 eV were 0.3 eV from measured ones on average, and anion vacancies' 0.5 eV; any level at which the 4f shell of Er gains or loses an electron is missing, and so is any charge that needs one."}, "notes": ["Charges from +1 to −1 were calculated, in a supercell of 72 atoms whose images lie 10.6 Å apart. There, at one mean-value k-point, away from Γ, VASP relaxed eleven defect structures with PBEsol, and then, with r²SCAN, the best at each charge that the defect held. A relaxation stops, often at its first step in the second functional, once it is predicted to gain under 4 meV more in the first or 8 meV in the second, and that gain is counted. One that runs out of steps may have up to 50 meV left. The size correction (after Kumagai and Oba) uses a static permittivity of 18 to 26 by axis. Of two sites it is on the one that is lowest at a charge of +1, by 0.42 eV in PBEsol. Its other charges were started only there, and on another site its levels may differ.", "Only the nearest neighbours are listed, so longer bonds may be left out.", "The remaining notes are on the crystal's structure and ground state.", "The gap in r²SCAN is typically 20 to 30% too narrow, by our tests."], "caution": "Some of these results are doubtful; see the notes after them.", "values": {"host_band_gap_eV": 2.4, "stable_charges": [1, 0], "further_charges_may_be_stable": true, "transition_levels": [{"charges": "+1/0", "above_valence_band_eV": null, "below_conduction_band_eV": null}]}, "structure": {"cell": {"a": 5.885, "b": 11.576, "c": 12.998}, "sites": [["Ba", "8f", 0, 0.0558, 0.1456], ["Ba", "8f", 0, 0.1411, 0.5775], ["V", "8f", 0, 0.245, 0.3321], ["N", "8e", 0.25, 0.277, 0.25], ["N", "8f", 0, 0.0961, 0.3658], ["N", "8f", 0, 0.1665, 0.9426]], "relaxed_in": "r²SCAN", "starting_structure": "a calculated one from the Materials Project"}, "ground_state": {"method": "r²SCAN", "program": "our DFT code", "energy_above_hull_meV_per_atom": 0, "magnetic_order": "none"}, "notes_on_the_results": {"notes": ["VASP then ran HSE06 on two of the defect's structures and on the perfect cell, with the atoms held. Those are the states that were stable in r²SCAN or might become so, and the hybrid hasn't tested any other charge. The valence-band top is the perfect cell's highest level, moved by r²SCAN's step from its k-point to the true top, and the gap of 2.4 eV is HSE06's by our DFT code.", "A carrier is widely spread in the hybrid. In so small a cell its exchange with itself and the size correction then make its level too deep, so that isn't settled.", "As the Fermi level rises through the gap, the defect's charge goes from +1 to 0. (+1/0) isn't settled, and came out 2.26 eV above the valence-band top and 0.14 eV below the conduction-band bottom. No negative state was found to be stable in the gap.", "Counting from the valence-band top, the study from r²SCAN's energies, in the same gap, has (+1/0) shallow, about 0.02 eV from the conduction-band bottom by a hydrogen-like model.", "At a charge of +1, it has 6 N at 2.34 to 2.72 Å and 1 V at 3.14 Å, where Ba had 7 N at 2.80 to 2.97 Å and 1 V at 3.41 Å (of which 1 N is now 3.36 Å away), and lies 0.3 Å off the site. At a charge of 0, with one unpaired electron and 65% of the atoms' spin on six V, it has 6 N at 2.33 to 2.73 Å and 1 V at 3.14 Å, where Ba had 7 N at 2.80 to 2.97 Å and 1 V at 3.41 Å (of which 1 N is now 3.38 Å away), and lies 0.3 Å off the site.", "At a charge of 0 a carrier has a wide orbital, which in so small a cell gains up to 0.10 eV too much by exchange with itself, so it may be bound that much less.", "The 4f electrons of Er are held in the core, so any band edge, level or trapping that they would bring is left out. At a charge of −1 the extra electrons spread widely from each of the search's usual starting structures that settled in PBEsol, whose conduction band lies too low. So four distorted starting structures were relaxed again at a k-point where that band lies 0.25 eV higher. None gave a settled structure with those electrons localised in the gap. A DX centre isn't ruled out.", "HSE06 often makes so wide a gap too narrow, by a few tenths of an eV or, in the widest, by over 2 eV, so levels may lie further from one edge or both than is given, and one just inside the true gap may be missed.", "The remaining notes are on the crystal's structure and ground state.", "Learned potentials relaxed some other structures of this formula and put them higher, and DFT didn't calculate them, so one may still be lower."]}, "run_times": {"this_property": ["Our DFT code, r²SCAN single point (24 atoms, 24 k-points): 13 s on 4 vCPUs (AMD EPYC).", "Our DFT code, HSE06 single point with band energies (24 atoms, 24 k-points, bands at 1 k-point): 3.1 min on 16 vCPUs (AMD EPYC).", "Our DFT code, r²SCAN single point with band energies (24 atoms, 75 k-points, bands at 4 k-points): 8 s on 16 vCPUs (AMD EPYC).", "Our DFT code, r²SCAN DFPT Γ-point phonons, permittivity and Born charges with their ground state (24 atoms, 48 k-points, further k-points of its own for the field's response): 1.9 min on 16 vCPUs (AMD EPYC).", "pydefect, finite-size charge corrections, 14 runs: 2 to 3 s each on 4 vCPUs, summing to 29 s.", "Its runs, timed or not, include those on the perfect crystal, and the semilocal search for the defect's structures."]}}